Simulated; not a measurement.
{"material": "amorphous Si₅₆H₃₄C₁₀ at 2.097 g/cm³", "nominal_atomic_percent": {"C": 10.0, "H": 34.0, "Si": 56.0}, "how_its_cells_were_made": "Learned potentials (NEPs) cooled 6 melts of about 130 atoms (starting temperature 2800 to 3200 K) at 6.1 to 28 K/ps, at the stated density. Of several coolings of each, the amorphous one of lowest energy was annealed by the learned potential PET-MAD. The amorphous ones were 6 from NEP89. VASP, in r²SCAN+rVV10 without spin, then relaxed each glass's atoms at 0 K. Springs hindered gas molecules from forming while it was hot. The density is an input. So fast a quench leaves far more dangling bonds than a real film has, and the composition may really crystallise or unmix.", "caution": "Some of these results are doubtful; see the notes after them.", "remarks": ["Some of these results are doubtful; see the notes after them."], "cell": "Number 6 of 6. One cell's values scatter about the glass's.", "atoms_in_the_cell": {"C": 13, "H": 44, "Si": 72}, "structure": {"method": "A learned potential's quench, last relaxed in r²SCAN+rVV10 by our DFT code.", "cubic_cell_side_angstrom": 12.074, "positions_angstrom": {"C": [[6.5, 10.61, 7.77], [6.06, 10.86, 6.32], [7.5, 7.61, 9.51], [6.79, 4.17, 3.37], [7.89, 8.64, 0.71], [5.31, 4.3, 6.31], [5.11, 9.73, 5.92], [6.45, 7.0, 7.33], [7.72, 8.36, 3.89], [7.16, 6.48, 8.56], [7.38, 5.07, 11.51], [6.51, 7.59, 3.4], [4.4, 1.2, 9.73]], "H": [[6.54, 5.72, 9.06], [8.25, 5.22, 10.87], [5.56, 9.02, 12.06], [5.84, 11.15, 8.47], [7.26, 9.36, 1.22], [6.32, 10.68, 2.42], [6.35, 9.56, 8.02], [7.44, 4.84, 2.8], [6.84, 7.99, 7.08], [6.62, 6.38, 6.45], [6.77, 6.95, 2.55], [8.04, 8.38, 8.97], [4.24, 0.12, 9.77], [8.14, 7.29, 10.34], [6.16, 1.48, 6.96], [6.61, 8.07, 9.94], [5.35, 6.99, 10.84], [8.09, 5.96, 8.28], [7.74, 4.8, 0.42], [5.71, 8.25, 3.07], [4.41, 9.52, 6.74], [4.74, 8.78, 8.75], [8.72, 7.64, 6.37], [7.58, 8.75, 4.9], [6.1, 6.94, 4.18], [8.77, 8.45, 1.31], [7.34, 7.71, 0.57], [9.15, 10.92, 0.66], [6.84, 6.0, 11.59], [5.81, 5.28, 1.26], [7.94, 9.22, 3.25], [5.44, 1.39, 10.01], [5.67, 8.81, 5.77], [4.33, 1.51, 8.69], [6.93, 10.82, 5.65], [6.27, 4.3, 6.83], [5.23, 3.37, 5.75], [5.79, 4.6, 3.44], [8.6, 7.73, 3.91], [7.19, 4.08, 4.38], [7.2, 11.64, 0.92], [5.3, 5.12, 5.59], [5.38, 7.1, 7.49], [8.17, 9.04, 11.81]], "Si": [[10.16, 9.6, 8.56], [8.0, 2.5, 9.64], [11.48, 1.29, 5.01], [9.9, 6.75, 6.34], [5.32, 0.55, 6.13], [2.42, 10.95, 8.41], [3.14, 2.24, 10.69], [0.28, 0.25, 1.63], [1.45, 9.76, 6.64], [3.44, 3.09, 0.94], [0.95, 11.62, 10.16], [9.84, 5.21, 1.59], [1.35, 7.96, 0.25], [3.85, 4.42, 7.48], [10.22, 3.13, 4.32], [9.02, 0.54, 6.68], [3.11, 2.24, 3.19], [11.74, 1.4, 9.38], [9.54, 12.02, 4.45], [1.37, 6.12, 1.61], [2.31, 2.72, 7.11], [2.47, 4.18, 4.28], [4.34, 5.3, 1.09], [5.0, 11.26, 2.78], [10.7, 5.43, 9.82], [3.24, 5.98, 2.98], [1.44, 7.72, 5.51], [5.16, 1.23, 3.85], [9.72, 11.83, 11.69], [2.24, 11.27, 5.04], [11.25, 7.66, 4.67], [5.72, 2.17, 0.5], [3.39, 10.95, 1.09], [9.3, 4.47, 6.05], [8.25, 11.08, 8.27], [11.38, 10.45, 6.75], [2.89, 8.13, 3.73], [0.13, 4.33, 4.06], [10.88, 7.31, 8.39], [2.01, 0.42, 12.07], [8.01, 0.26, 10.22], [11.83, 10.1, 2.22], [10.76, 9.99, 4.43], [1.96, 9.34, 1.98], [0.91, 4.91, 10.19], [4.32, 4.26, 9.84], [8.61, 2.73, 7.39], [6.37, 3.65, 10.83], [6.74, 2.44, 2.63], [10.43, 1.41, 1.12], [4.89, 10.25, 11.57], [11.01, 3.53, 0.4], [11.28, 0.65, 7.22], [11.15, 10.33, 10.59], [2.5, 7.85, 10.35], [6.37, 12.06, 11.84], [3.07, 0.51, 6.79], [10.17, 3.05, 10.25], [8.94, 1.65, 2.92], [4.06, 9.98, 4.4], [10.79, 3.81, 7.86], [1.22, 4.17, 0.35], [4.08, 6.25, 11.02], [2.05, 5.89, 6.89], [1.27, 0.81, 3.66], [11.53, 6.21, 2.88], [10.43, 6.56, 11.95], [0.59, 4.13, 6.37], [1.13, 6.82, 8.82], [3.84, 9.58, 9.62], [1.42, 2.84, 9.26], [11.25, 8.74, 0.22]]}}, "density": {"method": "It's an input.", "g_per_cm3": 2.1}, "pressure": {"method": "The static pressure at that density, in r²SCAN+rVV10 by our DFT code.", "known_error": "It was within 1.5 GPa of VASP's in 19 films. It depends on the quench, and isn't a prediction of a deposited film's stress.", "gpa": 2.8}, "thermal_conductivity": {"method": "Calculated by the harmonic theory of Allen and Feldman, in r²SCAN+rVV10 without spin, by our plane-wave PAW DFT code. That relaxed the cell's atoms again at its volume, to 0.003 eV/Å, and found its force constants by perturbation theory, at 500 eV and the k-point (¼, ¼, ¼). They were interpolated to 4×4×4 wavevectors. The long-ranged forces of the Born charges are left out in this cell, where the filled and empty levels at that k-point, which may be a defect's, lie within 0.5 eV, and the levels there are smeared by 0.05 eV. A mode's diffusivity sums its couplings to the others by the heat flux, and we gave that sum's delta function a Gaussian's standard deviation of 1.1 meV, which is four spacings of the lower half of the modes. The modes have Bose–Einstein statistics, and the structure is frozen at every temperature. Anharmonicity, the long free paths of sound waves, any electrons' heat and a film's interfaces are left out.", "known_error": "It failed its check, and can read far too low. For 17 films of silicon nitride, silicon and carbon at room temperature, it gave a median 0.7 of the measured value, and 0.4 to 1.0 for eight in ten. It told them apart no better than one constant does. Hydrogenated silicon came out at a third of the measured value, and a bulk diamond-like carbon at under a tenth. Three carbon films read 0.8 to 1.5 at room temperature, and 0.4 to 0.9 at 100 K.", "at_300_k_w_per_m_k": 0.603, "along_x_y_and_z_at_300_k_w_per_m_k": [0.525, 0.625, 0.658], "by_temperature_w_per_m_k": {"100 K": 0.372, "150 K": 0.48, "200 K": 0.542, "250 K": 0.579, "300 K": 0.603, "400 K": 0.629, "500 K": 0.642, "600 K": 0.65}}, "notes_on_the_results": {"caution": ["Some or all of this glass's cells have partly unmixed, into domains about as wide as a cell. So the values can depend on the cell's size, and needn't be a uniform glass's."], "remarks": ["The cells together hold free molecules, which a real film might lose: 2 C2H6, 2 C3H8, 6 CH4."]}, "run_times": ["r²SCAN+rVV10 relaxation, perturbation theory and Allen–Feldman sums in our DFT code (129 atoms): 1,654 s on 16 vCPUs (AMD EPYC)."]}